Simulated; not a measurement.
{"formula": "GeIrTe", "space_group": "P2_1", "property": "band gap", "method": {"name": "HSE06, without phonons or spin–orbit coupling, but for the values that name the coupling", "program": "dft", "known_error": "In our tests on nine compounds of Pd, Pt or Ir without moments, none an oxide, fluoride or chloride, HSE06 missed the measured gap by 0.3 eV on average, either way."}, "notes": ["In our tests on eight semiconductors of Ru or Ir, HSE06's gaps were 0.3 eV wider than measured on average, and r²SCAN's were the nearer in six.", "HSE06's band edges were sought on its k-mesh, at points where the ground state's bands lie at or near their edges, and where its own levels pointed to a narrower gap. So a place that symmetry doesn't fix is usually taken from those bands, and is only rough.", "The change that spin–orbit coupling makes to the gap is from HSE06 made self-consistent with it.", "Coordinates of k are in the reciprocal axes of the conventional cell."], "values": {"band_gap_eV": 0.99, "gap_type": "indirect", "valence_top_at": "near k = (0.41, 0, −0.3)", "conduction_bottom_at": "zone-boundary point k = (0, 0, 0.5)", "least_direct_gap_eV": 1.29, "least_direct_gap_at": "zone-boundary point k = (0.5, 0, 0)", "band_gap_with_spin_orbit_eV": 0.81, "least_direct_gap_with_spin_orbit_eV": 1.14}, "structure": {"cell": {"a": 6.414, "b": 6.376, "c": 6.523, "beta": 114.2}, "sites": [["Ge", "2a", 0.145, 0, 0.1348], ["Ge", "2a", 0.3515, 0.4929, 0.4228], ["Ir", "2a", 0.269, 0.648, 0.0507], ["Ir", "2a", 0.2769, 0.1464, 0.5347], ["Te", "2a", 0.1551, 0.7635, 0.6237], ["Te", "2a", 0.3361, 0.2672, 0.9362]], "relaxed_in": "r²SCAN", "starting_structure": "a calculated one from the Alexandria database"}, "ground_state": {"method": "r²SCAN", "program": "dft", "energy_above_hull_meV_per_atom": 97, "band_gap_eV": 0.74, "band_gap_with_spin_orbit_eV": 0.58, "magnetic_order": "none"}, "notes_on_the_results": {"notes": ["The remaining notes are on the crystal's structure and ground state.", "The crystal lies 97 meV per atom above another structure of this formula, one from Alexandria in space group P2_1/c."]}, "run_times": {"this_property": ["HSE06 single point with band energies, 2 runs (12 atoms): 50 s (20 k-points, bands at 4 k-points) and 82 s (72 k-points, bands at 9 k-points) on 16 vCPUs (Intel Xeon).", "HSE06 single point (12 atoms, 72 k-points): 65 s on 16 vCPUs (Intel Xeon).", "HSE06+SOC single point with band energies (12 atoms, 20 k-points, bands at 4 k-points): 3.0 min on 32 vCPUs (Intel Xeon).", "Together these used 2.5 vCPU-hours."]}}